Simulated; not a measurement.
{"formula": "HfMnAl2", "space_group": "Cmcm", "property": "magnetic moments under pressure", "method": {"name": "r²SCAN, from cells of slightly less and more volume with the shape and atoms relaxed, at 0 K", "program": "dft", "known_error": "In our tests of r²SCAN on three strongly magnetic metals, the net moment's fall with pressure was within 12% of the measured one in two of them, but three times too small in YFe₂, and in 29 crystals whose d ln m/d ln V was 1 or more, another meta-GGA found no magnetic order in half, and typically differed by a factor of two in the rest."}, "notes": ["The values leave out spin–orbit coupling.", "The remaining notes are on the crystal's structure and ground state.", "r²SCAN can give a metal moments that are too large, or that the real one lacks, and can choose the wrong order."], "values": {"log_moment_slope_with_log_volume": 1.0, "hydrostatic_bulk_modulus_GPa": 117}, "structure": {"cell": {"a": 4.144, "b": 9.777, "c": 6.523}, "sites": [["Hf", "4c", 0, 0.0742, 0.25], ["Mn", "4c", 0, 0.791, 0.25], ["Al", "8f", 0, 0.3686, 0.0525]], "relaxed_in": "r²SCAN", "starting_structure": "a calculated one from the Alexandria database"}, "ground_state": {"method": "r²SCAN", "program": "dft", "energy_above_hull_meV_per_atom": 89, "magnetic_order": "ferromagnetic"}, "notes_on_the_results": {"notes": ["With 2% less and more volume (steps of 0.02 in ln V), and the shape and atoms relaxed, in the same magnetic order, the pressure changes by +2.44 and −2.24 GPa, which is a bulk modulus of 117 GPa. Each 1% of volume changes a by 0.29%, b by 0.34% and c by 0.37%.", "The integral of the spin density's size, which is 1.02 μB per atom, changes by −1.99% when squeezed and by +2.00% when stretched, so d ln m/d ln V is 1.00. The net moment changes by −0.020 and +0.021 μB per formula unit."]}, "run_times": {"this_property": ["r²SCAN relaxation in a fixed cell, 6 runs (8 atoms, 750 k-points, spin-polarised): from 20 s (1 step) to 61 s (4 steps) on 16 vCPUs (Intel Xeon), summing to 3.9 min."]}}